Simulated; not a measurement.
{"formula": "BaEu2VO5", "space_group": "Immm", "property": "magnetic ground state among collinear orders", "method": {"name": "r²SCAN+U (U = 1 eV on V)", "program": "dft", "known_error": "On oxides and halides with a U in our tests, it told rightly whether a magnet has a net moment or is an antiferromagnet in 158 of 184, missed measured ordered moments by 0.3 μB on average, and gave an order to 10 of 11 that really have none. Its competing phases and elements may have used any of our builds. Put on one zero, their energies agreed within 0.13 meV per atom in nine of ten, but about one magnetic run in fifty ended in another state."}, "notes": ["The moments are spins alone, and a site's is that within a sphere whose radius is about 0.4 of its atom's shortest bond.", "A label such as O1 counts that element's sites, in the structure's order.", "The polarisation is averaged over about 0.1 eV.", "Eu's filled 4f levels lie too high, and can add states of one spin at the Fermi level, so the polarisation may be far too large.", "r²SCAN puts Eu's filled 4f levels too high, which narrows the gap of a compound of divalent Eu or closes it, and its volume can be 5% too small. It also binds trivalent Eu too weakly, by about 0.6 eV for each Eu atom beyond its usual error, in our test against measurement."], "caution": "Some of these results are doubtful; see the notes after them.", "structure": {"cell": {"a": 3.786, "b": 5.937, "c": 11.607}, "sites": [["Ba", "2a", 0, 0, 0], ["Eu", "4j", 0.5, 0, 0.2887], ["V", "2c", 0.5, 0.5, 0], ["O", "2d", 0.5, 0, 0.5], ["O", "8l", 0, 0.2345, 0.3659]], "relaxed_in": "r²SCAN+U (U = 1 eV on V)", "starting_structure": "a calculated one, made by putting other elements into a structure from the Materials Project or the Crystallography Open Database and relaxing it with the learned potential PET-OMat"}, "values": {"magnetic_order": "ferromagnetic", "kind_of_order_is_decided_in_this_method": false, "net_moment_μB_per_formula_unit": 15.0, "magnetisation_T": 1.34, "site_moments_μB": {"Eu": 6.37, "V": 1.36, "O1": -0.09, "O2": -0.03}, "spin_polarisation_at_fermi_level_percent": 100, "whole_band_gap_of_the_insulating_spin_eV": 3.65, "list_of_orders": [{"order": "parallel spins", "energy_meV_per_magnetic_atom": 0}, {"order": "spins opposed in none of the V–V pairs at 3.79 Å, all at 5.94 Å, half at 6.79 Å, none of the Eu–Eu pairs at 4.91 Å and none of the Eu–V pairs at 3.10 Å", "energy_meV_per_magnetic_atom": 0.1}, {"order": "spins opposed in none of the V–V pairs at 3.79 Å, none at 5.94 Å, all at 6.79 Å, none of the Eu–Eu pairs at 4.91 Å and none of the Eu–V pairs at 3.10 Å", "energy_meV_per_magnetic_atom": 1.6}, {"order": "spins opposed in all of the V–V pairs at 3.79 Å, all at 5.94 Å, half at 6.79 Å, none of the Eu–Eu pairs at 4.91 Å and half of the Eu–V pairs at 3.10 Å", "energy_meV_per_magnetic_atom": 8.1}, {"order": "Eu opposed to V (spins opposed in none of the V–V pairs at 3.79 Å, none at 5.94 Å, none at 6.79 Å, none of the Eu–Eu pairs at 4.91 Å and all of the Eu–V pairs at 3.10 Å)", "energy_meV_per_magnetic_atom": 11.3}]}, "ground_state": {"method": "r²SCAN+U", "program": "dft", "energy_above_hull_meV_per_atom": 0}, "notes_on_the_results": {"notes": ["By their coarse meshes of k-points, the list's energies can be several meV off.", "The lowest calculated mixture of competing phases rests on the fitted energy of V, with which that metal's compounds are usually off by 0.1 eV for each of its atoms, and seldom by over 0.3. Alloys and other metal-rich compounds of V are left out in r²SCAN+U, and one of them might lower the mixture.", "Its Eu has a moment of about 6 μB, which marks it as trivalent, or nearly so. The real trivalent ion has no moment in its ground state, since its orbital moment, which is left out here, cancels its spin. r²SCAN+U also puts its one empty majority-spin 4f level at or just above the Fermi level, which closes any real gap or makes it far too narrow.", "The magnetic order is undecided, since the lowest states are too close to rank with confidence. One of them has opposed spins and no net moment, and the values are for another. The pairs of V spins that O bridges at over 140° are V–O–V at 3.79 Å (180°).", "This is the lowest state found from 11 collinear starts. The list's distances and energies, per Eu or V atom, are from rougher runs with fewer k-points, on the structure relaxed from parallel spins. The list leaves out further states, from +11.8 up.", "The electrons with a U may settle in several states, and this is the lowest that a search found in this cell.", "It is a half-metal, with its gap in the minority spin.", "The crystal comes out as a metal with its U, which suits insulators: a U favours moments, and an order of charges or orbitals that would open a gap can be missed."]}}